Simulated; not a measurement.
{"formula": "GdScO3", "space_group": "Pnma", "property": "relaxed structure and ground state", "method": {"name": "optB86b-vdW", "program": "VASP 6.6.1", "in_general": "The crystal is relaxed with density functional theory in VASP, a plane-wave PAW code, using optB86b-vdW, a nonlocal van der Waals functional, with spin. DFT starts from a learned potential's guess (PET-MAD or PET-OMat) where that lies near the starting structure, and from the starting structure too where the guess goes far. A few collinear magnetic orders are tried wherever a moment survives, and the relaxation keeps the starting symmetry unless such an order lowers it. All this is at 0 K, for perfectly ordered crystals, without zero-point energy, spin–orbit coupling or a Hubbard U. VASP gives the energies, forces and stresses, and our own optimiser moves the atoms and the cell, with the stress corrected for the finite cutoff."}, "structure": {"cell": {"a": 5.751, "b": 7.934, "c": 5.476}, "sites": [["Gd", "4c", 0.0611, 0.25, 0.482], ["Sc", "4a", 0, 0, 0], ["O", "4c", 0.45, 0.25, 0.6223], ["O", "8d", 0.1951, 0.5637, 0.6924]], "relaxed_in": "optB86b-vdW", "starting_structure": "a measured one from the Crystallography Open Database", "before_relaxation": {"space_group": "Pnma", "cell": {"a": 5.742, "b": 7.926, "c": 5.482}, "sites": [["Gd", "4c", 0.0594, 0.25, 0.4839], ["Sc", "4a", 0, 0, 0], ["O", "4c", 0.4494, 0.25, 0.6201], ["O", "8d", 0.1956, 0.5623, 0.6927]]}}, "values": {"volume_Å3_per_atom": 12.49, "density_g_per_cm3": 6.65, "formation_energy_eV_per_atom": -3.732, "band_gap_eV": 3.31, "least_direct_gap_eV": 3.31, "magnetic_order": "antiferromagnetic", "net_spin_moment_μB_per_formula_unit": 0.0, "largest_atomic_spin_moment_μB": 6.79}, "measured": ["Measured at an unlisted temperature: a = 5.742 Å, b = 7.926 Å and c = 5.482 Å (Zhurnal Neorganicheskoi Khimii 32, 2087, 1987; COD 1539552). The relaxed volume is 0.1% larger. In the measured cell, the relaxed fractional coordinates put every atom within 0.02 Å of its measured place."], "notes_on_the_results": {"notes": ["Relaxed GdScO₃: space group Pnma, 20 atoms in the primitive cell, 12.49 Å³ per atom, 6.65 g/cm³", "Neighbours: Gd has 8 O at 2.26 to 2.85 Å [1 more O at 3.37 Å]. Sc has 6 O (2 at 2.09 and 4 at 2.11 Å) [ScO₆ octahedron]. O1 has 2 Sc at 2.11 Å and 2 Gd at 2.26 and 2.36 Å. O2 has 2 Sc at 2.09 and 2.11 Å and 3 Gd (1 at 2.30, 1 at 2.58 and 1 at 2.85 Å). The shortest Gd–Sc distance is 3.21 Å, Gd–Gd 3.84 Å and Sc–Sc 3.97 Å.", "Formation energy: −3.732 eV per atom, from hcp Gd (space group P6_3/mmc, antiferromagnetic in optB86b-vdW, unlike the real metal), hcp Sc (space group P6_3/mmc) and O₂ molecules.", "Magnetism: antiferromagnetic, with no net moment. Spins are opposed in all of the Gd–Gd pairs at 3.84 Å and in all at 4.03 Å. The spins form alternating (110) layers, 2.3 Å apart. The pairs that O bridges at over 140° are Gd–O–Gd at 5.29 Å (154°), all parallel. The moments within atomic spheres, whose radii are about 0.4 of each atom's shortest bond and so grow with it, are Gd ±6.79 μB.", "This is the lowest state found from 14 collinear starts. On the structure relaxed from parallel spins, rougher runs with fewer k-points give the states these energies in meV per Gd, by the share of Gd–Gd pairs that are opposed: this order (all at 3.84 Å, all at 4.03 Å, all at 4.11 Å and none at 5.29 Å), −2.7; all at 3.84 Å, half at 4.03 Å, all at 4.11 Å and half at 5.29 Å, −2.5; half at 3.84 Å, half at 4.03 Å, half at 4.11 Å and half at 5.29 Å, −2.4; all at 3.84 Å, none at 4.03 Å, all at 4.11 Å and all at 5.29 Å, −1.8; parallel, 0. With the full k-points, and relaxed only where that promised a gain, this state lies 2.7 meV per Gd below parallel spins. This order promised next to none, so its structure is the one to which the parallel start relaxed. The list leaves out further states, from −1.7 up.", "Band gap (optB86b-vdW): 3.31 eV, direct, at Γ."]}, "run_times": {"this_calculation": ["VASP, optB86b-vdW single point, 20 runs (spin-polarised): from 93 s (20 atoms, 24 k-points, light settings) to 15 min (40 atoms, 16 k-points, light settings) on 32 vCPUs, summing to 2.0 h.", "The learned potential PET-OMat, finite-difference Hessian to precondition DFT's relaxation (20 atoms): 9 s on 4 vCPUs (Intel Xeon).", "VASP, optB86b-vdW relaxation (20 atoms, 24 k-points, spin-polarised, 3 steps): 6.9 min on 32 vCPUs (AMD EPYC).", "VASP, optB86b-vdW single point with band energies (20 atoms, 90 k-points, bands at 98 k-points, spin-polarised): 17 min on 32 vCPUs (AMD EPYC).", "Together these used 78 vCPU-hours."]}}